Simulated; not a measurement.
{"formula": "Pb6Se5S", "space_group": "C2/m", "property": "orbital make-up of the electronic states", "method": {"name": "r²SCAN+rVV10, with Löwdin's projections of the states", "program": "our DFT code", "known_error": "In our tests on 61 crystals, our DFT code and VASP agreed within 0.05 eV on a centre and 1 point on a share nine times in ten, but another choice of orbitals often changes a share by 10 to 60% of itself, and typically moves a centre by 0.1 eV, or by 0.3 for an early metal's d and 0.7 for a metal's p."}, "notes": ["Our DFT code projects the states on free atoms' orbitals, made orthogonal by Löwdin's method, and our own script averages over energy, so counts and shares are approximate.", "A shell's centre is the mean energy of the middle 80% of its filled states, over all its element's atoms, and its marks are the means around their 10% and 90% points. Its count includes its share of the bonds, so a formally empty shell has one too.", "Energies are from the valence-band top, and states are counted down to −17 eV. A shell may have gaps between its marks, so its centre is a mean and needn't be a level. Weight in a distant band can pull a mark far out, and the centre too.", "The shares of the highest filled and the lowest empty state are means over any states that are degenerate with them. Those within 0.3 eV can differ, since a flatter band nearby can outweigh that state.", "The rest of the states lies in shells that aren't named, such as most elements' outer s, or in no orbital, as between the atoms.", "These states are calculated without spin–orbit coupling, which would split Pb 6p and Se 4p, and could mix or swap the make-up of the band edges.", "The remaining notes are on the crystal's structure and ground state.", "Without spin–orbit coupling, the gap in r²SCAN+rVV10 of a compound of Pb, Bi or Po can be far wider than the real one, as it is in PbTe and Bi₂Te₃.", "With spin–orbit coupling a gap in r²SCAN+rVV10 is usually too narrow, so it needn't be nearer the real one than the gap without."], "values": {"filled_shells": {"Pb 6s": {"electrons_per_atom": 1.9, "centre_eV": -7.57, "lower_mark_eV": -9.6, "upper_mark_eV": -1.7}, "Pb 6p": {"electrons_per_atom": 1.6, "centre_eV": null, "lower_mark_eV": null, "upper_mark_eV": -1.6}, "Se 4p": {"electrons_per_atom": 4.6, "centre_eV": -2.51, "lower_mark_eV": -5.7, "upper_mark_eV": -1.0}, "S 3p": {"electrons_per_atom": 4.7, "centre_eV": -2.7, "lower_mark_eV": -5.5, "upper_mark_eV": -1.1}}, "shares_within_0.3_eV_of_the_valence_band_top_percent": {"Se 4p": 55, "Pb 6s": 25, "S 3p": 9, "Pb 6p": 9, "the rest": 3}, "shares_within_0.3_eV_of_the_conduction_band_bottom_percent": {"Pb 6p": 71, "Se 4p": 5, "Pb 6s": 1, "S 3p": 1, "the rest": 22}, "shares_of_the_highest_filled_state_percent": {"Se 4p": 61, "Pb 6s": 28, "S 3p": 9, "the rest": 2}, "shares_of_the_lowest_empty_state_percent": {"Pb 6p": 76, "the rest": 24}}, "structure": {"cell": {"a": 7.481, "b": 12.962, "c": 7.48, "beta": 109.49}, "sites": [["Pb", "4i", 0.2554, 0, 0.7465], ["Pb", "8j", 0.2458, 0.3364, 0.7469], ["Se", "2a", 0, 0, 0], ["Se", "4g", 0, 0.3307, 0], ["Se", "4h", 0, 0.1659, 0.5], ["S", "2d", 0, 0.5, 0.5]], "relaxed_in": "r²SCAN+rVV10", "starting_structure": "a calculated one from the Alexandria database"}, "ground_state": {"method": "r²SCAN+rVV10", "program": "our DFT code", "energy_above_hull_meV_per_atom": 3, "magnetic_order": "none"}, "notes_on_the_results": {"notes": ["Part of Pb 6p lies far down, among the s bands, which pull its lower mark down to −12.7 eV, and can pull its centre too, which comes out at −4.14 eV, so neither is given as a value."]}, "run_times": {"this_property": ["Our DFT code, r²SCAN+rVV10 single point with density of states (12 atoms, 100 k-points, 648-point k-mesh for the density of states): 78 s on 16 vCPUs (Intel Xeon)."]}}